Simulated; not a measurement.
{"formula": "MnSO4", "space_group": "Cmcm", "property": "relaxed structure and ground state", "method": {"name": "r²SCAN", "program": "ABINIT 10.8.3", "in_general": "The crystal is relaxed with density functional theory in ABINIT, a plane-wave PAW code, using r²SCAN, a meta-GGA functional, with spin. DFT starts from a learned potential's guess (PET-MAD or PET-OMat) where that lies near the starting structure, and from the starting structure too where the guess goes far. A few collinear magnetic orders are tried wherever a moment survives, and the relaxation keeps the starting symmetry unless such an order lowers it. All this is at 0 K, for perfectly ordered crystals, without zero-point energy, spin–orbit coupling, a Hubbard U or long-range dispersion forces. ABINIT's PAW files are the JTH set, which was made with PBE.", "caveats": ["With this program's PAW files, the formation energies of some oxides, nitrides and fluorides lay 0.04 to 0.07 eV per atom from another program's in tests."]}, "values": {"volume_Å3_per_atom": 12.07, "density_g_per_cm3": 3.46, "formation_energy_eV_per_atom": -1.702, "band_gap_eV": 3.69, "least_direct_gap_eV": 3.74, "magnetic_order": "antiferromagnetic", "net_spin_moment_μB_per_formula_unit": 0.0, "largest_atomic_spin_moment_μB": 4.2}, "structure": {"cell": {"a": 5.282, "b": 8.063, "c": 6.802}, "sites": [["Mn", "4a", 0, 0, 0], ["S", "4c", 0, 0.3528, 0.25], ["O", "8f", 0, 0.2532, 0.0706], ["O", "8g", 0.2305, 0.4615, 0.25]], "relaxed_in": "r²SCAN", "starting_structure": "a measured one from the Crystallography Open Database", "before_relaxation": {"space_group": "Cmcm", "cell": {"a": 5.267, "b": 8.046, "c": 6.848}, "sites": [["Mn", "4a", 0, 0, 0], ["S", "4c", 0, 0.35, 0.25], ["O", "8f", 0, 0.25, 0.058], ["O", "8g", 0.25, 0.469, 0.25]]}}, "measured": ["Measured at an unlisted temperature: a = 5.267 Å, b = 8.046 Å and c = 6.848 Å (Neues Jahrbuch für Mineralogie. Monatshefte, page 210, 1958; COD 1538523). The relaxed volume is 0.2% smaller. In the measured cell, the relaxed fractional coordinates put every atom within 0.12 Å of its measured place. One S atom's 4 nearest O in the measured crystal lie at a mean of 1.58 Å, and in the relaxed one the same atoms lie at a mean of 1.48 Å. Either the calculation or the measurement may be at fault, since published coordinates are often much less sure than the cell."], "notes_on_the_results": {"notes": ["Relaxed MnSO₄: space group Cmcm, 12 atoms in the primitive cell, 12.07 Å³ per atom, 3.46 g/cm³", "Neighbours: Mn has 6 O (2 at 2.10 and 4 at 2.24 Å) [MnO₆ octahedron, angles 79 to 101°]. S has 4 O (2 at 1.46 and 2 at 1.50 Å). O1 has 1 S at 1.46 Å and 1 Mn at 2.10 Å (S–O–Mn 137°). O2 has 1 S at 1.50 Å and 2 Mn at 2.24 Å. The shortest Mn–Mn distance is 3.40 Å.", "Formation energy: −1.702 eV per atom, from antiferromagnetic δ-Mn (space group Im-3m, lower in r²SCAN than its usual form), orthorhombic S₈ (space group Fddd) and O₂ molecules.", "Magnetism: antiferromagnetic, with no net moment. Spins are opposed in all of the Mn–Mn pairs at 3.40 Å and in none at 4.82 Å. The spins form alternating (001) layers, 3.4 Å apart. The moments within atomic spheres, whose radii are about 0.4 of each atom's shortest bond and so grow with it, are Mn ±4.20 μB.", "This is the lowest state found from nine collinear starts. On the structure relaxed from parallel spins, rougher runs with fewer k-points give the states these energies in meV per Mn, by the share of Mn–Mn pairs that are opposed: this order (all at 3.40 Å and none at 4.82 Å), −9.6; all at 3.40 Å and half at 4.82 Å, −8.4; half at 3.40 Å and half at 4.82 Å, −7.8; none at 3.40 Å and all at 4.82 Å, −7.0; parallel, 0. With the full k-points, and relaxed only where that promised a gain, this state lies 9.7 meV per Mn below parallel spins. Relaxing this order promised next to no gain, so its structure is the one to which the parallel start relaxed. In the rougher runs, another order has nearly this one's energy, and a gap in r²SCAN that is about 0.7 eV narrower. The list leaves out further states, from −6.2 up.", "Band gap (r²SCAN): 3.69 eV, indirect, from the zone-boundary point k = (0.5, 0.5, 0.5) to the zone-boundary point k = (0, 1, 0.5). The least direct gap is 3.74 eV, at the zone-boundary point k = (0, 1, 0.5). Here k is in the reciprocal axes of the conventional cell."]}, "run_times": {"this_calculation": ["ABINIT, r²SCAN single point, 12 runs (spin-polarised): from 3.2 min (12 atoms, 45 k-points, light settings) to 33 min (12 atoms, 32 k-points, light settings) on 16 vCPUs (AMD EPYC), summing to 2.0 h.", "The learned potential PET-OMat, finite-difference Hessian to precondition DFT's relaxation (12 atoms): 9 s on 4 vCPUs (AMD EPYC).", "ABINIT, r²SCAN relaxation (12 atoms, 45 k-points, spin-polarised, 3 steps): 8.3 min on 16 vCPUs (AMD EPYC).", "ABINIT, r²SCAN single point with band energies (12 atoms, 144 k-points, bands at 203 k-points, spin-polarised): 12 min on 16 vCPUs (AMD EPYC).", "Together these used 38 vCPU-hours."]}}